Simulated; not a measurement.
{"molecule": "ReO(NH2)", "what": "How amidooxorhenium ionises, takes up an electron and breaks into ions, in the gas", "formula": "H2NORe", "ligands": {"NH2": "amido"}, "about": "Each species is calculated as one molecule in vacuum, in its lowest form found. Molecules are chosen to fill series, and some have never been made.", "series": ["The ions of MO(NH2), in the gas", "The ions of Re(O)X, in the gas", "The ions of ReOₙ(NH2), in the gas", "Ions by the loss of O from MO(NH2), in the gas", "Ions by the loss of O from Re(O)X, in the gas", "Ions by the loss of O from ReOₙ(NH2), in the gas", "Ions by the loss of NH2 from MO(NH2), in the gas", "Ions by the loss of X from Re(O)X, in the gas", "Ions by the loss of NH2 from ReOₙ(NH2), in the gas"], "method": {"program": "PySCF 2.15.1, with density fitting. Our own code converges most of its orbitals, by direct minimisation, moves the atoms, and does some of its sums in a faster order.", "structures": "Relaxed in ωB97X-D3(BJ) and def2-TZVP (def2-SVP on C and H past 12 atoms), with core potentials beyond Kr, and with diffuse s and p functions for an anion. Differences of its forces gave the harmonic vibrations. Hirshfeld's charges and spins rest on spherical, spin-restricted Hartree–Fock atoms in their ground configurations, with fractional fillings.", "search": "A neutral's shapes, conformers and spins were searched with the learned potential OrbMol-v2, and then with DFT. Each ion was relaxed in its likely spins, first in def2-SVP, from the neutral's structure, from forms that the potential proposed and, with up to 8 atoms, from stretched and bent ones. It's the lowest form that any start reached, even if its bonds changed. Other isomers weren't searched for, and may lie lower.", "energies": "Differences of single points on those structures, with all electrons and scalar relativity (X2C), in x2c-TZVPPall with diffuse s, p and d functions (on H, x2c-TZVPall with a diffuse s). Each electronic state is the lowest found in ωB97X-D3(BJ), and the other methods start from it. Open shells are unrestricted, and so is a singlet where that was found to lower it. The main method is ωB97M-V, whose VV10 term is added after convergence, and B2GP-PLYP is a double hybrid. Each species has the spin that is lowest in ωB97M-V, unless all three other functionals put another lower. PBE0, and r²SCAN more so, tend to spread a hole or an extra electron too widely, which makes such ions too stable. An anion counts only if it holds its electron, in ωB97M-V and at its own structure, since the energy of one that doesn't depends on the basis.", "CCSD(T)": "On BHandHLYP's determinant of the same state, in x2c-QZVPPall with diffuse s to f functions (on H, x2c-TZVPPall with diffuse s and p). The empty orbitals are cut to the natural ones with fillings over about 10⁻⁴, and MP2 adds the rest. The valence is correlated, with the outer core of groups 1 to 12 and the filled d shell of groups 13 and 14. It isn't extrapolated to a complete basis.", "shared_terms": "Every method's value includes the same spin–orbit shift, from two-component X2C with Boettger's screening, in a split-valence basis, with 30% exact and 70% non-collinear Slater exchange, whose spin part is scaled where a transition metal's spin would otherwise change. In tests that scaling itself lowered a state by up to 0.14 eV (2% of an ionisation energy), and which states had it isn't recorded. The shift can also miss much of a degenerate level's lowering, which matters most in small radicals of heavy metals. Adiabatic values and thresholds are for 0 K, with the same unscaled zero-point energies. Vertical ones have none. An affinity is positive where the anion lies below the neutral.", "neutrals_whose_search_was_refined_in_PBE0-D3(BJ)_in_dft": ["NH2"]}, "checks_against_measurements": ["On 24 measured vertical ionisation energies of transition metals' compounds (d⁰ and d¹⁰ halides and oxides, metallocenes and two carbonyls), ωB97M-V is off by a mean of 0.22 eV (2.3%), which passes the limit of 5% that was set beforehand, as do its trends. It had no case like this one, so this counts as unchecked.", "On 23 measured adiabatic ionisation energies of transition metals' compounds (small oxides, carbonyls, Cp compounds and three monofluorides), ωB97M-V is off by a mean of 0.22 eV (2.9%), which passes the limit of 5% that was set beforehand, as do its trends. It had no case like this one, so this counts as unchecked.", "On 36 measured adiabatic electron affinities of transition metals' compounds (mostly oxides and carbonyls, with only two halides), ωB97M-V is off by a mean of 0.20 eV (9.8%), which passes the limit of 12% that was set beforehand, as do its trends. It had no case like this one, so this counts as unchecked.", "On 14 measured vertical detachment energies (two thirds of them of metal halides' closed-shell anions), ωB97M-V is off by a mean of 0.13 eV (2.7%), but that is too few to judge. It gave no value for 1 more. Its mean signed error is -2.0%, and its largest is 0.22 eV. Its differences between related molecules are 17% off, and 5 of the 5 that are clearly not zero have the right sign. The other methods' mean errors are PBE0-D3(BJ) 11.1% on 14, r²SCAN-D4 15.0% on 14, B2GP-PLYP-D3(BJ) 5.4% on 14, CCSD(T) 1.2% on 14.", "On 16 measured thresholds of dissociative ionisation (of halomethanes, three hydrides and three carbonyls), ωB97M-V is off by a mean of 0.25 eV (2.1%), which passes the limit of 3% that was set beforehand, as do its trends. It had no case like this one, so this counts as unchecked.", "Vertical affinities and the other thresholds have no check of their own."], "check_of_the_search": "120 of these molecules, of up to 25 atoms, were drawn at random and calculated again from other starts, with twice the search. Of 63 main-group ones, 59 kept their ionisation energies and adiabatic affinity within 0.05 eV (about 0.5% of an ionisation energy), and in 1 a value changed by over 0.2 eV or only one search found the ion. Of 57 with a transition metal, 54 kept their ionisation energies and adiabatic affinity within 0.05 eV (about 0.5% of an ionisation energy), and in none a value changed by over 0.2 eV or only one search found the ion.", "check_in_a_second_code": "Psi4 1.11 repeated ωB97M-V's single points for 56 small molecules drawn at random, from its own first guess and with no search for the electronic state. Of 99 adiabatic ionisation energies and affinities, 88 agree within 0.02 eV (about 0.2% of an ionisation energy, or 1% of an affinity), and 9 differ by over 0.1 eV. In 8 of those Psi4's total energies are the higher, as they would be if it stopped in a higher state. The median difference is 0.3 meV. ", "doubts": ["Some of these results are doubtful; see the notes after them."], "ionisation": {"vertical_ionisation_energy": {"eV": {"ωB97M-V": 8.12, "PBE0-D3(BJ)": 7.88, "r²SCAN-D4": 7.81, "B2GP-PLYP-D3(BJ)": 7.9, "CCSD(T)": 7.92}, "agreement": "They agree on its sign, and span 0.31 eV (4% of ωB97M-V's).", "of_which_eV": {"spin–orbit": 0.1}}, "adiabatic_ionisation_energy": {"eV": {"ωB97M-V": 8.08, "PBE0-D3(BJ)": 7.85, "r²SCAN-D4": 7.79, "B2GP-PLYP-D3(BJ)": 7.89, "CCSD(T)": 7.93}, "agreement": "They agree on its sign, and span 0.29 eV (4% of ωB97M-V's).", "of_which_eV": {"zero-point": 0.03, "spin–orbit": 0.08}}, "the_ion's_relaxation_from_the_neutral's_structure_in_ωB97M-V_eV": -0.05, "the_orbital_that_is_emptied_in_ωB97M-V": {"percent_on": {"Re 6s": 48, "Re 5d": 45, "O 2p": 4}, "rms_radius_Å": 1.5, "without_that_electron_it_is_a": "quartet"}}, "attachment": {"vertical_electron_affinity": {"eV": {"ωB97M-V": 1.15, "PBE0-D3(BJ)": 1.13, "r²SCAN-D4": 1.1, "B2GP-PLYP-D3(BJ)": 1.18, "CCSD(T)": 1.22}, "agreement": "They agree on its sign, and span 0.12 eV (10% of ωB97M-V's).", "of_which_eV": {"spin–orbit": 0.12}}, "adiabatic_electron_affinity": {"eV": {"ωB97M-V": 1.4, "PBE0-D3(BJ)": 1.33, "r²SCAN-D4": 1.3, "B2GP-PLYP-D3(BJ)": 1.44, "CCSD(T)": 1.51}, "agreement": "They agree on its sign, and span 0.21 eV (15% of ωB97M-V's).", "of_which_eV": {"zero-point": 0.04, "spin–orbit": 0.12}}, "anion's_vertical_detachment_energy": {"eV": {"ωB97M-V": 1.59, "PBE0-D3(BJ)": 1.61, "r²SCAN-D4": 1.59, "B2GP-PLYP-D3(BJ)": 1.64, "CCSD(T)": 1.68}, "agreement": "They agree on its sign, and span 0.09 eV (6% of ωB97M-V's).", "of_which_eV": {"spin–orbit": 0.16}}, "the_ion's_relaxation_from_the_neutral's_structure_in_ωB97M-V_eV": -0.2, "the_extra_electron's_orbital_in_the_relaxed_anion_in_ωB97M-V": {"percent_on": {"Re 5d": 97}, "rms_radius_Å": 1.3, "without_that_electron_it_is_a": "triplet"}}, "breaking": {"a_threshold_is": "The least energy that an electron has to bring, for two parts at rest in their lowest forms. An ion can appear later than that, since no barrier or rate of breaking is calculated, and attachment happens only at the molecule's resonances, which aren't calculated either. A negative threshold means that the step gives out energy. To break a bond into neutrals or an ion pair, an electron usually has to excite the molecule first, which can take several eV more than the energy given. Only the breaks that are listed were calculated, and another, such as one within a ligand or the loss of H2 or HX, may need less.", "breaks": [{"parts": [{"species": "Re(NH2)", "name": "amidorhenium", "spins": {"Re(NH2)": "quintet", "Re(NH2)⁺": "sextet", "Re(NH2)⁻": "sextet"}, "in_ωB97M-V_eV": {"adiabatic ionisation energy": 7.34, "adiabatic electron affinity": 0.67}}, {"species": "O", "name": "oxygen atom", "spins": {"O": "triplet", "O⁺": "quartet", "O⁻": "doublet"}, "in_ωB97M-V_eV": {"adiabatic ionisation energy": 13.79, "adiabatic electron affinity": 1.47}}], "thresholds": [{"bond dissociation energy at 0 K": "ReO(NH2) → Re(NH2) + O", "eV": {"ωB97M-V": 6.61, "PBE0-D3(BJ)": 6.73, "r²SCAN-D4": 7.24, "B2GP-PLYP-D3(BJ)": 6.96, "CCSD(T)": 6.76}, "agreement": "They agree on its sign, and span 0.63 eV (10% of ωB97M-V's).", "of_which_eV": {"zero-point": -0.1, "spin–orbit": 0.14}}, {"dissociative ionisation": "e⁻ + ReO(NH2) → Re(NH2)⁺ + O + 2 e⁻", "eV": {"ωB97M-V": 13.95, "PBE0-D3(BJ)": 13.71, "r²SCAN-D4": 14.14, "B2GP-PLYP-D3(BJ)": 14.16, "CCSD(T)": 13.96}, "agreement": "They agree on its sign, and span 0.45 eV (3% of ωB97M-V's).", "of_which_eV": {"zero-point": -0.1, "spin–orbit": 0.18}, "dissociation_energy_of_ReO(NH2)⁺_into_these_in_ωB97M-V_eV": 5.87}, {"dissociative ionisation": "e⁻ + ReO(NH2) → Re(NH2) + O⁺ + 2 e⁻", "eV": {"ωB97M-V": 20.4, "PBE0-D3(BJ)": 20.56, "r²SCAN-D4": 20.92, "B2GP-PLYP-D3(BJ)": 20.61, "CCSD(T)": 20.26}, "agreement": "They agree on its sign, and span 0.66 eV (3% of ωB97M-V's).", "of_which_eV": {"zero-point": -0.1, "spin–orbit": 0.14}, "dissociation_energy_of_ReO(NH2)⁺_into_these_in_ωB97M-V_eV": 12.32}, {"dissociative attachment": "e⁻ + ReO(NH2) → Re(NH2)⁻ + O", "eV": {"ωB97M-V": 5.94, "PBE0-D3(BJ)": 6.05, "r²SCAN-D4": 6.54, "B2GP-PLYP-D3(BJ)": 6.33, "CCSD(T)": 5.92}, "agreement": "They agree on its sign, and span 0.62 eV (10% of ωB97M-V's).", "of_which_eV": {"zero-point": -0.15, "spin–orbit": 0.2}, "dissociation_energy_of_ReO(NH2)⁻_into_these_in_ωB97M-V_eV": 7.34}, {"dissociative attachment": "e⁻ + ReO(NH2) → Re(NH2) + O⁻", "eV": {"ωB97M-V": 5.14, "PBE0-D3(BJ)": 5.37, "r²SCAN-D4": 5.75, "B2GP-PLYP-D3(BJ)": 5.59, "CCSD(T)": 5.37}, "agreement": "They agree on its sign, and span 0.61 eV (12% of ωB97M-V's).", "of_which_eV": {"zero-point": -0.1, "spin–orbit": 0.14}, "dissociation_energy_of_ReO(NH2)⁻_into_these_in_ωB97M-V_eV": 6.54}, {"ion pair": "e⁻ + ReO(NH2) → Re(NH2)⁺ + O⁻ + e⁻", "eV": {"ωB97M-V": 12.48, "PBE0-D3(BJ)": 12.34, "r²SCAN-D4": 12.65, "B2GP-PLYP-D3(BJ)": 12.79, "CCSD(T)": 12.56}, "agreement": "They agree on its sign, and span 0.45 eV (4% of ωB97M-V's).", "of_which_eV": {"zero-point": -0.1, "spin–orbit": 0.18}}]}, {"parts": [{"species": "ReO", "name": "rhenium monoxide", "spins": {"ReO": "quartet", "ReO⁺": "quintet", "ReO⁻": "quintet"}, "in_ωB97M-V_eV": {"adiabatic ionisation energy": 8.53, "adiabatic electron affinity": 1.71}}, {"species": "NH2", "name": "amino radical", "spins": {"NH2": "doublet", "NH2⁺": "triplet", "NH2⁻": "singlet"}, "in_ωB97M-V_eV": {"adiabatic ionisation energy": 11.11, "adiabatic electron affinity": 0.67}}], "thresholds": [{"bond dissociation energy at 0 K": "ReO(NH2) → ReO + NH2", "eV": {"ωB97M-V": 4.21, "PBE0-D3(BJ)": 4.25, "r²SCAN-D4": 4.31, "B2GP-PLYP-D3(BJ)": 4.28, "CCSD(T)": 4.11}, "agreement": "They agree on its sign, and span 0.20 eV (5% of ωB97M-V's).", "of_which_eV": {"zero-point": -0.16}}, {"dissociative ionisation": "e⁻ + ReO(NH2) → ReO⁺ + NH2 + 2 e⁻", "eV": {"ωB97M-V": 12.83, "PBE0-D3(BJ)": 12.57, "r²SCAN-D4": 12.62, "B2GP-PLYP-D3(BJ)": 13.03, "CCSD(T)": 12.58}, "agreement": "They agree on its sign, and span 0.46 eV (4% of ωB97M-V's).", "of_which_eV": {"zero-point": -0.16, "spin–orbit": 0.09}, "dissociation_energy_of_ReO(NH2)⁺_into_these_in_ωB97M-V_eV": 4.75}, {"dissociative ionisation": "e⁻ + ReO(NH2) → ReO + NH2⁺ + 2 e⁻", "eV": {"ωB97M-V": 15.32, "PBE0-D3(BJ)": 15.34, "r²SCAN-D4": 15.39, "B2GP-PLYP-D3(BJ)": 15.36, "CCSD(T)": 15.24}, "agreement": "They agree on its sign, and span 0.15 eV (1% of ωB97M-V's).", "of_which_eV": {"zero-point": -0.22}, "dissociation_energy_of_ReO(NH2)⁺_into_these_in_ωB97M-V_eV": 7.32}, {"dissociative attachment": "e⁻ + ReO(NH2) → ReO⁻ + NH2", "eV": {"ωB97M-V": 2.6, "PBE0-D3(BJ)": 2.67, "r²SCAN-D4": 2.78, "B2GP-PLYP-D3(BJ)": 2.79, "CCSD(T)": 2.56}, "agreement": "They agree on its sign, and span 0.23 eV (9% of ωB97M-V's).", "of_which_eV": {"zero-point": -0.17, "spin–orbit": 0.1}, "dissociation_energy_of_ReO(NH2)⁻_into_these_in_ωB97M-V_eV": 4.0}, {"dissociative attachment": "e⁻ + ReO(NH2) → ReO + NH2⁻", "eV": {"ωB97M-V": 3.54, "PBE0-D3(BJ)": 3.71, "r²SCAN-D4": 3.78, "B2GP-PLYP-D3(BJ)": 3.63, "CCSD(T)": 3.39}, "agreement": "They agree on its sign, and span 0.39 eV (11% of ωB97M-V's).", "of_which_eV": {"zero-point": -0.17}, "dissociation_energy_of_ReO(NH2)⁻_into_these_in_ωB97M-V_eV": 4.82}, {"ion pair": "e⁻ + ReO(NH2) → ReO⁺ + NH2⁻ + e⁻", "eV": {"ωB97M-V": 12.16, "PBE0-D3(BJ)": 12.03, "r²SCAN-D4": 12.09, "B2GP-PLYP-D3(BJ)": 12.38, "CCSD(T)": 11.86}, "agreement": "They agree on its sign, and span 0.52 eV (4% of ωB97M-V's).", "of_which_eV": {"zero-point": -0.17, "spin–orbit": 0.09}}]}], "notes": ["In ωB97M-V the lowest dissociative ionisation here is e⁻ + ReO(NH2) → ReO⁺ + NH2 + 2 e⁻, at 12.83 eV. It's the lowest in the other methods too.", "In ωB97M-V the lowest dissociative attachment here is e⁻ + ReO(NH2) → ReO⁻ + NH2, at 2.60 eV. It's the lowest in the other methods too."]}, "structures": [{"species": "ReO(NH2)", "spin": "triplet", "⟨S²⟩_in_ωB97M-V": 2.01, "spins_relaxed": ["singlet", "triplet", "quintet"], "electronic_energies_of_other_low_spins_over_this_one_eV": {"singlet": {"ωB97M-V": 0.33, "PBE0-D3(BJ)": 0.31, "r²SCAN-D4": 0.17, "B2GP-PLYP-D3(BJ)": 0.29, "note": "This is a mixture of spins (⟨S²⟩ is 0.96 in ωB97M-V), so the pure singlet's gap may differ much. It's probably about twice as large."}, "quintet": {"ωB97M-V": 0.53, "PBE0-D3(BJ)": 0.33, "r²SCAN-D4": 0.37, "B2GP-PLYP-D3(BJ)": 0.53}}, "starts_relaxed": {"by the learned potential": 54, "by DFT": 15}, "in_ωB97X-D3(BJ)": {"parts": [{"part": "Re", "count": 1, "Hirshfeld_charge_e": 0.31, "Hirshfeld_spin": 1.9}, {"part": "O", "count": 1, "distances_Å": {"Re–O": 1.67}, "Hirshfeld_charge_e": -0.29, "Hirshfeld_spin": 0.03}, {"part": "NH2", "count": 1, "distances_Å": {"Re–N": 1.899}, "Hirshfeld_charge_e": -0.02, "Hirshfeld_spin": 0.07}], "angles_degrees": {"N–Re–O": [132]}, "zero_point_energy_eV": 0.749, "harmonic_wavenumbers_cm⁻¹": "191 201 522 575 743 1071 1554 3542 3676", "atoms_Å": "Re 0.000 0.000 0.000; O -0.405 -0.755 -1.433; N -1.049 0.793 1.371; H -2.051 0.882 1.442; H -0.586 1.205 2.175"}}, {"species": "ReO(NH2)⁺", "spin": "quartet", "⟨S²⟩_in_ωB97M-V": 3.76, "spins_relaxed": ["doublet", "quartet"], "electronic_energies_of_other_low_spins_over_this_one_eV": {"doublet": {"ωB97M-V": 0.36, "PBE0-D3(BJ)": 0.49, "r²SCAN-D4": 0.58, "B2GP-PLYP-D3(BJ)": 0.35}}, "starts_relaxed": {"by the learned potential": 32, "by DFT": 12}, "in_ωB97X-D3(BJ)": {"parts": [{"part": "Re", "count": 1, "Hirshfeld_charge_e": 0.97, "Hirshfeld_spin": 2.77}, {"part": "O", "count": 1, "distances_Å": {"Re–O": 1.651}, "Hirshfeld_charge_e": -0.15, "Hirshfeld_spin": 0.12}, {"part": "NH2", "count": 1, "distances_Å": {"Re–N": 1.869}, "Hirshfeld_charge_e": 0.18, "Hirshfeld_spin": 0.11}], "angles_degrees": {"N–Re–O": [128]}, "zero_point_energy_eV": 0.778, "harmonic_wavenumbers_cm⁻¹": "225 400 665 718 806 1118 1564 3467 3584", "atoms_Å": "Re 0.000 0.000 0.000; O -0.423 -0.797 -1.383; N -1.119 0.730 1.306; H -2.136 0.726 1.328; H -0.737 1.205 2.127"}}, {"species": "ReO(NH2)⁻", "spin": "doublet", "⟨S²⟩_in_ωB97M-V": 0.76, "spins_relaxed": ["doublet", "quartet", "sextet"], "electronic_energies_of_other_low_spins_over_this_one_eV": {"quartet": {"ωB97M-V": 0.14, "PBE0-D3(BJ)": 0.17, "r²SCAN-D4": 0.27, "B2GP-PLYP-D3(BJ)": 0.3}}, "starts_relaxed": {"by the learned potential": 36, "by DFT": 14}, "in_ωB97X-D3(BJ)": {"parts": [{"part": "Re", "count": 1, "Hirshfeld_charge_e": -0.3, "Hirshfeld_spin": 1.02}, {"part": "O", "count": 1, "distances_Å": {"Re–O": 1.704}, "Hirshfeld_charge_e": -0.44, "Hirshfeld_spin": -0.02}, {"part": "NH2", "count": 1, "distances_Å": {"Re–N": 1.965}, "Hirshfeld_charge_e": -0.26, "Hirshfeld_spin": 0.0}], "angles_degrees": {"N–Re–O": [151]}, "zero_point_energy_eV": 0.706, "harmonic_wavenumbers_cm⁻¹": "153 162 364 392 654 1002 1521 3465 3682", "atoms_Å": "Re 0.000 0.000 0.000; O 0.081 -0.919 -1.433; N -1.011 0.739 1.515; H -1.971 0.700 1.814; H -0.456 1.299 2.163"}}], "notes_on_the_results": {"doubts": ["CCSD(T) is unsure, since its triples move it by 0.82 eV for e⁻ + ReO(NH2) → Re(NH2)⁺ + O + 2 e⁻ (and over 0.6 eV for 4 more thresholds).", "The quartet of ReO(NH2)⁻ lies too close to its doublet to be sure of its spin.", "Re(NH2)⁻ keeps 1 imaginary mode, of up to 160i cm⁻¹, which pushing the atoms that way didn't remove.", "The methods disagree on the spin of ReO: the doublet is lower in r²SCAN-D4, by up to 0.04 eV. The relaxed ReO is taken as the quartet in every method.", "The methods disagree on the spin of ReO: the sextet is lower in PBE0-D3(BJ) and r²SCAN-D4, by up to 0.15 eV. The relaxed ReO is taken as the quartet in every method.", "The run of ReO with spin–orbit coupling didn't converge in its own spin, so its values lack that shift.", "The methods disagree on the spin of ReO⁺: the triplet is lower in B2GP-PLYP-D3(BJ), by up to 0.37 eV. The relaxed ReO⁺ is taken as the quintet in every method.", "The methods disagree on the spin of ReO⁺: the singlet is lower in B2GP-PLYP-D3(BJ), by up to 0.14 eV. The relaxed ReO⁺ is taken as the quintet in every method."]}, "run_times": ["search over shapes, conformers and spins, with the learned potential OrbMol-v2, 3 runs (2 to 5 atoms): 13 to 33 s each on 4 vCPUs (AMD EPYC).", "ωB97X-D3(BJ) relaxations of a neutral species, with its vibrations, and its single points in four functionals and with spin–orbit coupling, and its ions at that structure, its Hartree–Fock orbitals and its dipole in small fields, in PySCF, 5 runs (1 to 5 atoms): 36 to 1,192 s each on 4 vCPUs (AMD EPYC).", "CCSD(T) in a quadruple-zeta basis, in PySCF, 12 runs (2 to 5 atoms): 59 to 506 s each on 8 vCPUs (AMD EPYC).", "search over the ions' shapes, conformers and spins, with the learned potential OrbMol-v2, 3 runs (3 to 5 atoms): 16 to 33 s each on 4 vCPUs (AMD EPYC).", "ωB97X-D3(BJ) relaxations of a cation, with its vibrations, and its single points in four functionals and with spin–orbit coupling, in PySCF, 5 runs (1 to 5 atoms): 7 to 463 s each on 4 vCPUs (AMD EPYC).", "ωB97X-D3(BJ) relaxations of an anion, with its vibrations, and its single points in four functionals and with spin–orbit coupling, in PySCF, 5 runs (1 to 5 atoms): 10 to 603 s each on 4 vCPUs (AMD EPYC).", "CCSD(T) in a quadruple-zeta basis, in PySCF, 6 runs (1 to 3 atoms): 5 to 10 s each on 4 vCPUs (AMD EPYC)."]}